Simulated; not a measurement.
{"formula": "Rb2Hg2SnTe4", "space_group": "C2/m", "property": "point defect", "of": {"defect": "N on Te's site", "site": ["Te", "4i", 0.4922, 0, 0.2533]}, "method": {"name": "r²SCAN+rVV10 supercell at one k-point, searched from several starting structures in PBEsol, corrected for its size, and set against HSE06's band edges", "program": "VASP 6.6.1, with our DFT code for the band edges and the permittivity, and pydefect 0.10.1 for the correction", "known_error": "Twenty-four acceptors' levels were 0.26 eV from measured ones on average, and mostly too deep; formation energies were 0.5 eV off for Schottky and Frenkel pairs, nearly all in halides, and a like calculation of neutral oxygen vacancies was 0.8 eV off."}, "notes": ["Charges from +3 to −1 were calculated, in a supercell of 54 atoms whose images lie 12.1 Å apart. There, at one mean-value k-point, away from Γ, VASP relaxed 18 defect structures with PBEsol, and then, with r²SCAN+rVV10, the best at each charge that the defect held. A relaxation stops, often at its first step in the second functional, once it is predicted to gain under 4 meV more in the first or 8 meV in the second, and that gain is counted. One that runs out of steps may have up to 50 meV left. The size correction (after Kumagai and Oba) uses a static permittivity of 11 to 76 by axis. Of two sites it is on the one that is lowest at a charge of −1, by 0.65 eV in PBEsol. Its other charges were started only there, and on another site its levels may differ."], "caution": "Some of these results are doubtful; see the notes after them.", "structure": {"cell": {"a": 17.044, "b": 4.646, "c": 8.559, "beta": 109.46}, "sites": [["Rb", "4i", 0.1297, 0, 0.5712], ["Hg", "4i", 0.334, 0, 0.0225], ["Sn", "2a", 0, 0, 0], ["Te", "4i", 0.2006, 0, 0.1894], ["Te", "4i", 0.4922, 0, 0.2533]], "relaxed_in": "r²SCAN+rVV10", "starting_structure": "a calculated one from the Alexandria database"}, "values": {"stable_charges": null, "transition_levels": null, "formation_energy_with_fermi_level_at_valence_band_top_eV": null, "formation_energy_with_fermi_level_in_mid_gap_eV": null}, "ground_state": {"method": "r²SCAN+rVV10", "program": "our DFT code", "energy_above_hull_meV_per_atom": 28, "magnetic_order": "none"}, "notes_on_the_results": {"notes": ["The band edges are HSE06's, by our DFT code, 0.7 eV apart. Aligned by the mean electrostatic potential, HSE06's valence-band top lies 0.16 eV below r²SCAN+rVV10's, and its conduction-band bottom 0.25 eV above r²SCAN+rVV10's, whose gap is 0.34 eV with the supercell's settings. These values leave out spin–orbit coupling, which hardly changes the ground state's gap. Unless it is said below, a deep level stays put while those edges move, so its depth changes by that edge's shift.", "The defect's levels aren't settled, since at a charge of +3 and +1 the whole cell rearranged. Started from the same rearrangement, the perfect supercell gains nothing that matters in PBEsol, so the rearrangement is the defect's own, and reaches too far for this cell.", "The study goes on without counting those runs of the defect, so none of the numbers below is settled. As the Fermi level rises through the gap, the defect's charge goes from +2 to 0, then −1. (+2/0) lies 0.06 eV above the valence-band top and 0.69 eV below the conduction-band bottom. It takes more than one electron at once, but there the charge +1 lies 0.05 eV higher, so near that a negative U isn't shown. (0/−1) lies 0.09 eV above the valence-band top and 0.65 eV below the conduction-band bottom: its hole traps itself on and around one Sn (one with 1 N and 2 Te neighbours). That comes from the closed shell's own orbital, counted from the band edge, which avoids the self-interaction that spreads such a carrier. This level moves with that edge, so HSE06's shift is no part of its depth. In our tests a carrier that spreads this far over its neighbours came out 0.2 to 0.3 eV too deep in a cell of the usual size. So this acceptor may really be shallow.", "At a charge of −1, it has 1 Hg at 2.06 Å and 2 Sn at 2.16 Å, where Te had 1 Hg at 2.76 Å, 2 Sn at 3.21 Å and 4 Rb at 3.75 Å (of which 4 Rb are now 4.05 to 4.53 Å away), and lies 0.7 Å off the site, and 2 Hg atoms have moved 1.4 Å off their sites. At a charge of +2, with one unpaired electron and 66% of the atoms' spin on one N, it has 1 Te at 1.92 Å and 4 Rb at 3.08 to 3.14 Å, where Te had 1 Hg at 2.76 Å, 2 Sn at 3.21 Å and 4 Rb at 3.75 Å (of which 1 Hg is now 3.92 Å away and 2 Sn are now 5.75 Å away), and lies 2.8 Å off the site, and one Hg atom has moved 1.1 Å towards the defect's site. At a charge of 0 the defect has the trapped hole. 26% of its orbital is on one Sn, with 37% in all on two Te and 6% on one N nearby. The Sn's bond to N, of 2.16 Å, shortens by 0.05 Å, and its 2 bonds to Te, of 3.17 to 3.24 Å, shorten by between 0.09 and 0.14 Å.", "Formation energy, not settled: 3.12 eV with the Fermi level in mid-gap (3.29 eV at the valence-band top and 2.75 eV at the conduction-band bottom), under the conditions of growth that favour the defect most, with chemical potentials, counted from the elements at 0 K, of −1.03 eV for N and −0.44 eV for Te, in equilibrium with elemental Hg, N₂ gas at 1000 K and 1 bar, solid Rb₂HgSnTe₄ from the Materials Project, solid SnTe from the Materials Project and solid Rb₃SnTe₃ (structure by analogy). These energies put the crystal 28 meV per atom above its competing phases of other formulas, which is within the functional's error, so it is taken as level with them, which narrows the chemical potentials' range or fixes them.", "At a charge of +3 and +1 at least one starting structure didn't settle, or rearranged the whole cell, and is left out. That near the valence-band top, and at so high a charge, (+2/0) may not lie in the gap at all, given the error of the correction for the cell's size.", "These further numbers aren't settled. States at a charge of +3 and +1 aren't counted, since the whole cell rearranged. If they are counted, then by r²SCAN+rVV10's own states, at +3, +2, +1 and −1, without the trapped one, (+1/−1) lies 0.28 eV above the valence-band top, and the uncounted state at a charge of +3 misses being stable by 0.31 eV. The distortion that traps the hole costs 0.37 eV, so that its light would peak at 0.28 eV.", "At a charge of +2 it has moved so far that it is really an interstitial beside a vacancy. Only the nearest neighbours are listed, so longer bonds may be left out.", "The remaining notes are on the crystal's structure and ground state.", "In r²SCAN+rVV10, a gap as narrow as this crystal's is often half the real one, or less."]}, "run_times": {"this_property": ["Our DFT code, r²SCAN single point, 2 runs (9 atoms): 14 s (36 k-points) and 34 s (135 k-points) on 4 vCPUs (Intel Xeon).", "Our DFT code, r²SCAN single point with band energies, 2 runs (9 atoms, 80 k-points): 13 s (bands at 63 k-points) and 17 s (bands at 142 k-points) on 16 vCPUs (Intel Xeon).", "Our DFT code, r²SCAN single point with band energies, 2 runs (9 atoms, 80 k-points): 36 s (bands at 4 k-points) and 46 s (bands at 30 k-points) on 4 vCPUs (Intel Xeon).", "Our DFT code, HSE06 single point with band energies (9 atoms, 72 k-points, bands at 7 k-points): 3.4 min on 32 vCPUs (Intel Xeon).", "Our DFT code, r²SCAN DFPT Γ-point phonons, permittivity and Born charges with their ground state (9 atoms, 80 k-points, 640-point k-mesh for the density and further k-points of its own for the field's response): 5.3 min on 16 vCPUs (Intel Xeon).", "Our DFT code, r²SCAN DFPT Γ-point phonons with their ground state (9 atoms, 288 k-points): 3.2 min on 16 vCPUs (Intel Xeon).", "pydefect, finite-size charge corrections, 25 runs: 2 to 5 s each on 4 vCPUs (AMD EPYC), summing to 73 s.", "Its runs, timed or not, include those on the perfect crystal, and any on an element, but not those behind its hull of competing phases."]}}